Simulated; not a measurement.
{"formula": "K2CuHCl6", "space_group": "P2_1/c", "property": "orbital make-up of the electronic states", "method": {"name": "r²SCAN+rVV10, with Löwdin's projections of the states", "program": "our DFT code", "known_error": "In our tests on 61 crystals, our DFT code and VASP agreed within 0.05 eV on a centre and 1 point on a share nine times in ten, but another choice of orbitals often changes a share by 10 to 60% of itself, and typically moves a centre by 0.1 eV, or by 0.3 for an early metal's d and 0.7 for a metal's p."}, "notes": ["Our DFT code projects the states on free atoms' orbitals, made orthogonal by Löwdin's method, and our own script averages over energy, so counts and shares are approximate.", "A shell's centre is the mean energy of the middle 80% of its filled states, over all its element's atoms, and its marks are the means around their 10% and 90% points. Its count includes its share of the bonds, so a formally empty shell has one too.", "Energies are from the valence-band top, and states are counted down to −12 eV, or −17 for K 3p and Cl 3p. A shell may have gaps between its marks, so its centre is a mean and needn't be a level. Weight in a distant band can pull a mark far out, and the centre too.", "The shares of the highest filled and the lowest empty state are means over any states that are degenerate with them. Those within 0.3 eV can differ, since a flatter band nearby can outweigh that state.", "The rest of the states lies in shells that aren't named, such as most elements' outer s, or in no orbital, as between the atoms. Most metals' empty p shells aren't projected on, so their neighbours' counts and shares take in part of that weight."], "caution": "The crystal's structure or ground state is in some doubt; see the notes after the results.", "values": {"filled_shells": {"K 3p": {"electrons_per_atom": 6.0, "centre_eV": -11.43, "lower_mark_eV": -11.5, "upper_mark_eV": -11.4}, "Cu 3d": {"electrons_per_atom": 9.3, "centre_eV": -2.67, "lower_mark_eV": -4.2, "upper_mark_eV": -1.0}, "H 1s": {"electrons_per_atom": 0.5, "centre_eV": -4.79, "lower_mark_eV": -4.9, "upper_mark_eV": -4.2}, "Cl 3p": {"electrons_per_atom": 5.5, "centre_eV": -1.51, "lower_mark_eV": -4.0, "upper_mark_eV": -0.3}}, "shares_within_0.3_eV_of_the_valence_band_top_percent": {"Cl 3p": 96, "Cu 3d": 3, "the rest": 1}, "shares_within_0.3_eV_of_the_conduction_band_bottom_percent": {"Cl 3p": 69, "Cu 3d": 28, "the rest": 3}, "shares_of_the_highest_filled_state_percent": {"Cl 3p": 99, "the rest": 1}, "shares_of_the_lowest_empty_state_percent": {"Cl 3p": 66, "Cu 3d": 31, "the rest": 3}}, "structure": {"cell": {"a": 7.643, "b": 6.255, "c": 11.363, "beta": 116.61}, "sites": [["K", "4e", 0.2637, -0.0132, 0.7656], ["Cu", "2a", 0, 0, 0], ["H", "2d", 0.5, 0, 0.5], ["Cl", "4e", 0.1431, 0.4899, 0.7129], ["Cl", "4e", 0.158, 0.2193, 0.4939], ["Cl", "4e", 0.4021, 0.6995, 0.0312]], "relaxed_in": "r²SCAN+rVV10", "starting_structure": "a calculated one from the Alexandria database"}, "ground_state": {"method": "r²SCAN+rVV10", "program": "our DFT code", "energy_above_hull_meV_per_atom": 28, "magnetic_order": "none"}, "notes_on_the_results": {"notes": ["The highest energy at which K 3p holds most of the states is −11.34 eV, and the next band begins 6.30 eV above that.", "The remaining notes are on the crystal's structure and ground state.", "At its size, the gap in r²SCAN+rVV10 is typically 20 to 40% too narrow, by our tests, and can be under half the real one."]}, "run_times": {"this_property": ["Our DFT code, r²SCAN+rVV10 single point with density of states (20 atoms, 48 k-points, 432-point k-mesh for the density of states): 95 s on 16 vCPUs (Intel Xeon)."]}}